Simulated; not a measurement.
{"formula": "Cs2RbNp3O12", "space_group": "R-3m", "property": "refractive index and optical absorption", "method": {"name": "r²SCAN with spin–orbit coupling, by independent particles, with the shift that would give HSE06's gap without the coupling, and without excitons, local fields or phonons", "program": "dft", "known_error": "In our tests it missed 15 measured gaps of compounds of Tl, Pb or Bi by 0.4 eV on average, mostly too low, and eight refractive indices were 4% too high."}, "notes": ["Each transition is smeared by 0.1 eV, which limits how well an onset is placed.", "The remaining notes are on the crystal's structure and ground state.", "Where empty 5f levels set the gap, that in r²SCAN can be far narrower than a hybrid functional's, and we haven't tested it against measurement.", "With spin–orbit coupling a gap in r²SCAN is usually too narrow, so it needn't be nearer the real one than the gap without."], "caution": "Some of these results are doubtful; see the notes after them.", "structure": {"cell": {"a": 8.02, "c": 18.553}, "sites": [["Cs", "6c", 0, 0, 0.3933], ["Rb", "3a", 0, 0, 0], ["Np", "9d", 0.5, 0, 0.5], ["O", "18h", 0.1271, 0.8729, 0.1485], ["O", "18h", 0.1402, 0.8598, 0.7377]], "relaxed_in": "r²SCAN", "starting_structure": "a calculated one from the Alexandria database"}, "values": {"refractive_index_at_long_wavelengths": 2.05, "electronic_permittivity": 4.18, "refractive_index_at_589_nm": 2.18, "refractive_index_at_589_nm_by_polarisation": {"across c": 2.27, "along c": 2.0}, "birefringence_at_long_wavelengths": 0.137, "birefringence_at_589_nm": 0.266, "abbe_number": null, "onset_of_direct_absorption_at_1_per_μm_eV": 2.59, "onset_above_band_gap_eV": 0.24, "onset_of_direct_absorption_at_10_per_μm_eV": 3.13, "direct_absorption_at_589_nm_per_μm": 0, "efficiency_of_an_ideal_solar_cell_0.5_μm_thick_by_direct_absorption_percent": 10.4}, "ground_state": {"method": "r²SCAN", "program": "dft", "energy_above_hull_meV_per_atom": 22, "magnetic_order": "none"}, "notes_on_the_results": {"notes": ["Every transition is moved up by 1.57 eV, which without the coupling would make the least direct gap 2.77 eV, as in HSE06. The coupling narrows r²SCAN's least direct gap by 0.41 eV, to 0.79 eV, which the shift makes 2.35 eV. It narrows r²SCAN's band gap by 0.41 eV, and the same change turns the 2.76 eV in HSE06 into 2.35 eV.", "Some polarisation reaches 1 per μm at 2.57 eV, and at 3.10 eV all of them do, a spread of 0.53 eV. By axis, it is first reached at 2.57 eV across c and 3.10 eV along c.", "Up to 9 eV, the mean ε₂, smoothed by 0.1 eV, has 5 peaks, of which the lowest in energy and the most prominent are 2.6 at 3.3 eV, 3.6 at 4.5 eV, 3.0 at 7.2 eV and 3.4 at 8.8 eV.", "The mean index rises by 0.1926 from 656 to 486 nm, for an Abbe number of 6.2, which doesn't count, since the crystal absorbs at or near those wavelengths.", "Sunlight (AM1.5G) offers 8.2 mA/cm² above the band gap of 2.35 eV, of which a film 500 nm thick on a mirror, with no reflection at its front, absorbs 5.5. With only the radiative loss of a perfect absorber with that gap, a film's efficiency would be 10.4%. That is as uncertain as the absorption near the edge.", "Without the coupling, by the same functional and shift, absorption would reach 1 per μm at 3.17 eV, which is 0.41 eV above its band gap of 2.76 eV; the spread between polarisations would be 0.51 eV; the index at 589 nm would be 2.16; the Abbe number would be 10.3; a film's efficiency would be 3.4%.", "With an empty 5f shell, the real absorption can begin far under HSE06's gap. UO₃'s begins about 1 eV under it (Wei et al., Chem. Sci. 16, 6744, 2025), and uranyl salts absorb from 2.5 eV (Skrodzki et al., Sci. Rep. 8, 11629, 2018), though our HSE06 gives UO₂F₂ a gap of 5.0 eV. The shift exceeds the unshifted direct gap with the coupling, so the strength of the absorption near the edge is uncertain. r²SCAN misplaces the f levels of Np, so the transitions from or to them are unreliable."]}, "run_times": {"this_property": ["HSE06 single point with band energies (18 atoms, 50 k-points, bands at 2 k-points): 99 s on 16 vCPUs (AMD EPYC).", "r²SCAN+SOC single point with band energies (18 atoms, 3×3×3 k-mesh, with a search for the band edges over many further k-points): 1.8 min on 16 vCPUs (AMD EPYC).", "r²SCAN+SOC single point with independent-particle optics (18 atoms, 108 k-points, 2,916-point k-mesh for the optics, 208 empty bands): 36 min on 32 vCPUs (AMD EPYC).", "r²SCAN single point with independent-particle optics (18 atoms, 108 k-points, 2,916-point k-mesh for the optics, 104 empty bands): 2.3 min on 16 vCPUs (AMD EPYC).", "r²SCAN single point with independent-particle optics (18 atoms, 4×4×4 k-mesh, 104 empty bands, k·p interpolation between the k-points): 9.4 min on 4 vCPUs (Intel Xeon).", "Together these used 22 vCPU-hours."]}}